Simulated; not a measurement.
{"material": "Fd-3m MgCu₂(100) on P4/nmm ZrSiS(001)", "family": "joints between two conductors", "design": {"substrate": "ZrSiS", "film": "MgCu2", "fit": 1}, "method": "One abrupt interface between two stoichiometric slabs in vacuum, at 0 K, with the film strained to the substrate. Indices are on the axes of each space group's standard setting. Each crystal was relaxed beforehand in r²SCAN+rVV10 in VASP. The learned potential PET-MAD ranked its faces and endings, and with D3 chose the arrangement, and but for magnetic metals and some other magnets set the film's thinning and inner displacements and each slab's far face, which DFT holds as they are. r²SCAN+rVV10 in our DFT code (PAW, 480 eV, dipole correction) relaxed up to 6 Å on each side of the interface, and the same atoms of each slab alone, for up to three pairs of endings. The values are those of the pair with the highest work of separation less the cost of its two cuts, which is the potential's less what the bare slabs gain in DFT.", "check_against_measurements": {"summary": "The works were compared with published values for 30 pairs. The 6 pairs of solid elements, whose values rest on estimated surface energies, were 0.27 J/m² off (root mean square), but the 24 of a metal on a carbide, nitride or boride, mostly measured as liquid drops and then raised by 28% (the median by which the solid metals' calculated surface energies exceed their liquids' measured surface tensions), were 1.3 J/m² too high on average, and their differences hardly beat predicting none (1.15 against 1.26 J/m²). The work functions of 41 faces, nearly all of elements, were 0.31 eV off, and 0.11 eV too low on average. Works between other compounds, and the distance, are unchecked. About a fifth of the library was added after this comparison: most of its magnets, ordered alloys and semimetals, every crystal of over 24 atoms, and those with Pr, Nd or a noble gas.", "properties": {"work of separation": {"bar": "missed, with an error in a change of 1.18 J/m², against a bar of 0.45 and 1.44 for predicting no change", "least_change_taken_as_resolved": "1.45 J/m²"}, "contact potential": {"bar": "missed, with an error in a change of 0.41 eV, against a bar of 0.30 and 0.82 for predicting no change", "least_change_taken_as_resolved": "0.45 eV"}}}, "warnings": ["Nothing tests how far the two crystals would react in time, or whether this interface could be grown. Other faces, endings or oxygen contents can give very different values."], "caution": "Some of these results are doubtful; see the notes after them.", "substrate": {"formula": "ZrSiS", "space_group": "P4/nmm", "lattice_lengths_A": [3.544, 3.544, 8.116], "face": "(001)", "cells_in_the_ending": 1, "outer_planes_before_relaxing": "S, Zr at 0.9 Å", "on_the_relaxed_bare_face": "each element's outermost atom lies at a depth of 0.0 Å for S, 1.0 Å for Zr and 3.2 Å for Si", "bare_work_function_eV": 4.82}, "film": {"formula": "MgCu2", "space_group": "Fd-3m", "lattice_lengths_A": [6.94, 6.94, 6.94], "face": "(100)", "cells_in_the_ending": 1, "outer_planes_before_relaxing": "Cu₂, Mg at 0.9 Å, Cu₂ at 1.7 Å, Mg at 2.6 Å", "on_the_relaxed_bare_face": "each element's outermost atom lies at a depth of 0.0 Å for Cu and 0.6 Å for Mg", "note": "The lattice lengths are the unstrained crystal's, and the bare levels the strained film's.", "bare_work_function_eV": 4.27}, "fit": "1 cell of MgCu₂(100) on 2 of ZrSiS(001), with [01-1] along [110], in 25.1 Å² and 45 atoms; the film is strained by +2.1% and +2.1% in the plane and −1.9% along its normal", "values": {"work_of_separation_J_per_m2": 1.46, "shortest_distance_across_A": 2.38, "contact_potential_eV": -0.55}, "standard_errors": {}, "definitions": {"work_of_separation_J_per_m2": "The energy to part the interface into two relaxed slabs, with the film still strained.", "shortest_distance_across_A": "The shortest distance between an atom of the substrate and one of the film.", "contact_potential_eV": "The film's work function less the substrate's, on the bare faces that join."}, "search": ["the learned potential PET-MAD, with D3's dispersion, relaxed 32 placings of 2 pairs of endings, and has a work of separation of 1.69 J/m² for this one", "ZrSiS ends, before relaxing and in one cell of its face, in S, Zr at 0.9 Å", "MgCu₂ ends, before relaxing and in one cell of its face, in Cu₂, Mg at 0.9 Å, Cu₂ at 1.7 Å, Mg at 2.6 Å"], "other_endings": ["in the same DFT with MgCu₂ ending in Mg, Cu₂ at 0.9 Å, Mg at 1.7 Å, Cu₂ at 2.6 Å, which ranks 0.33 J/m² behind: contact potential −1.10 eV and work of separation 1.12 J/m², with a bare work function of 3.72 eV for MgCu₂ and Mg–S nearest across (its joined cell's furthest atom, of Mg, moved 0.28 Å)"], "bonding": "shortest distance across 2.38 Å (Cu–S, the film's atom first); contacts within 1.17 times their covalent radii and 0.7 Å of both atoms' shortest: Cu–S 15.9 per nm² at 2.38–2.45 Å, Mg–S 4.0 per nm² at 2.62 Å", "structure": {"cell_A": [[3.544, 3.544, 0.0], [-3.544, 3.544, 0.0], [0.0, 0.0, 40.32]], "symbols": "S Zr Si Si Zr S S Zr Si Si Zr S S Zr Si Si Zr S S Zr Si Si Zr S Mg Cu Cu Mg Cu Cu Mg Cu Cu Mg Cu Cu Mg Cu Cu Mg Cu Cu Mg Cu Cu", "substrate_atoms": 24, "positions_from_the_learned_potential_A": [[-1.77, 3.55, 6.8], [0.0, 1.77, 7.75], [3.54, 3.54, 9.91], [-1.77, 5.32, 9.91], [-1.77, 3.54, 12.07], [-0.0, 1.77, 12.96], [-1.77, 3.54, 14.94], [-0.0, 1.77, 15.82], [-0.0, 7.09, 17.99], [-1.77, 5.31, 17.99], [-1.76, 3.53, 20.13], [0.01, 1.76, 21.11], [1.77, 3.55, 6.8], [0.0, 5.32, 7.75], [-0.0, 3.54, 9.91], [1.77, 5.32, 9.91], [1.77, 3.54, 12.07], [-0.0, 5.32, 12.96], [1.77, 3.54, 14.94], [-0.0, 5.32, 15.82], [-0.0, 3.54, 17.99], [1.77, 5.32, 17.99], [1.76, 3.55, 20.12], [-0.02, 5.33, 21.17], [-0.86, 2.61, 33.52], [0.02, 7.03, 32.78], [-1.73, 5.29, 32.77], [0.91, 4.38, 31.93], [0.03, 1.73, 31.11], [-1.74, 3.5, 31.11], [-0.85, 6.16, 30.25], [0.03, 3.5, 29.42], [1.81, 5.27, 29.42], [-2.63, 4.38, 28.57], [0.03, 5.27, 27.74], [1.81, 3.5, 27.74], [-0.86, 2.62, 26.92], [0.04, 7.04, 26.05], [-1.74, 5.27, 26.05], [0.91, 4.4, 25.21], [-0.01, 1.76, 24.45], [-1.75, 3.52, 24.37], [-0.88, 6.18, 23.51], [0.09, 3.49, 22.74], [1.81, 5.22, 22.74]], "relaxed_positions_A": [[-1.77, 3.55, 6.8], [0.0, 1.77, 7.75], [3.54, 3.54, 9.91], [-1.77, 5.32, 9.91], [-1.77, 3.54, 12.07], [0.0, 1.77, 12.96], [-1.77, 3.54, 14.94], [0.0, 1.77, 15.82], [-0.0, 7.09, 18.02], [-1.77, 5.32, 18.02], [-1.77, 3.54, 20.16], [0.01, 1.76, 21.16], [1.77, 3.55, 6.8], [0.0, 5.32, 7.75], [-0.0, 3.54, 9.91], [1.77, 5.32, 9.91], [1.77, 3.54, 12.07], [0.0, 5.32, 12.96], [1.77, 3.54, 14.94], [0.0, 5.32, 15.82], [-0.0, 3.55, 18.02], [1.77, 5.32, 18.02], [1.76, 3.55, 20.17], [-0.03, 5.35, 21.22], [-0.85, 2.6, 33.66], [0.03, 7.02, 32.92], [-1.71, 5.28, 32.91], [0.93, 4.38, 32.07], [0.04, 1.72, 31.25], [-1.73, 3.49, 31.25], [-0.84, 6.15, 30.39], [0.04, 3.49, 29.55], [1.82, 5.27, 29.55], [-2.61, 4.38, 28.71], [0.04, 5.26, 27.88], [1.82, 3.49, 27.88], [-0.84, 2.61, 27.03], [0.05, 7.02, 26.16], [-1.72, 5.26, 26.16], [0.92, 4.39, 25.29], [0.02, 1.75, 24.54], [-1.74, 3.5, 24.46], [-0.86, 6.17, 23.57], [0.1, 3.48, 22.81], [1.83, 5.21, 22.8]], "largest_force_eV_per_A": 0.018}, "notes_on_the_results": {"warnings": ["ZrSiS has few states at its Fermi level, which its faces, strain or doping can therefore move, and it's calculated without spin–orbit coupling."]}, "run_times": ["structure search with the learned potential PET-MAD and D3 (45 atoms): 71 s on 16 vCPUs (Intel Xeon).", "r²SCAN+rVV10 relaxation of a slab in our DFT code, 5 runs (21 to 45 atoms): 40 to 149 s each on 16 vCPUs (Intel Xeon).", "r²SCAN+rVV10 single point of a slab in our DFT code, 5 runs (21 to 45 atoms): 54 to 327 s each on 16 vCPUs (Intel Xeon)."]}